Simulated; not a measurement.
{"formula": "Ba2InAl", "space_group": "Imm2", "property": "electric field gradients and quadrupole couplings", "method": {"name": "r²SCAN", "program": "dft", "known_error": "In our tests on 74 crystals, 83 quadrupole couplings of various elements lay typically 10% from the measured ones, and within 25% four times in five, though small ones can be far off."}, "notes": ["The gradients are for atoms at rest. Vzz is the tensor's principal value of largest size. A coupling is the size of eQVzz/h, for the isotope's tabulated quadrupole moment Q (Stone, IAEA, INDC(NDS)-0833, 2021). A site's number counts its element's sites in the structure's order.", "Spin–orbit coupling is left out, which can move the gradients at and beside In. In our tests it moved some heavy elements' by next to nothing, and Bi's in Bi₂Se₃ by over half."], "caution": "Some of these results are doubtful; see the notes after them.", "values": {"sites": {"Ba1": {"Vzz_1e21_V_per_m2": -8.08, "asymmetry": 0.11, "isotope": "137Ba", "quadrupole_coupling_size_MHz": 46.1, "highest_NQR_line_MHz": 23.1}, "Ba2": {"Vzz_1e21_V_per_m2": -7.39, "asymmetry": 0.07, "isotope": "137Ba", "quadrupole_coupling_size_MHz": 42.2, "highest_NQR_line_MHz": 21.1}, "In": {"Vzz_1e21_V_per_m2": -8.15, "asymmetry": 0.11, "isotope": "115In", "quadrupole_coupling_size_MHz": 152, "highest_NQR_line_MHz": 25.3}, "Al": {"Vzz_1e21_V_per_m2": -1.44, "asymmetry": 0.15, "Vzz_axis": "along a", "isotope": "27Al", "quadrupole_coupling_size_MHz": 5.11, "highest_NQR_line_MHz": 1.53}}}, "structure": {"cell": {"a": 4.539, "b": 5.838, "c": 10.716}, "sites": [["Ba", "2a", 0, 0, 0], ["Ba", "2b", 0, 0.5, 0.1849], ["In", "2a", 0, 0, 0.4107], ["Al", "2b", 0, 0.5, 0.7707]], "relaxed_in": "r²SCAN", "starting_structure": "a calculated one from the Alexandria database"}, "ground_state": {"method": "r²SCAN", "program": "dft", "energy_above_hull_meV_per_atom": 69, "magnetic_order": "none"}, "notes_on_the_results": {"notes": ["By Löwdin's projections, Al's p orbital along the axis of Vzz holds 0.74 electrons, and the two across it 0.74 each on average. These counts move charge from anions to cations, so they compare only between sites with like neighbours, and to about 0.03 electron. In our tests an imbalance of under 0.2 electron followed the gradient poorly.", "At Ba1, Ba2 and In, a coarser mesh of k-points may change the gradient by up to a quarter, or by 0.04 × 10²¹ V/m² where it is small."]}, "run_times": {"this_property": ["r²SCAN single point with electric field gradients, 2 runs (4 atoms): 13 s (3,072 k-points) and 36 s (7,680 k-points) on 16 vCPUs.", "r²SCAN single point (4 atoms, 1,944 k-points): 44 s on 4 vCPUs (Intel Xeon).", "Together these used 16 vCPU-minutes."]}}